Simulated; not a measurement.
{"formula": "LaYCu2O2Se2", "space_group": "P4mm", "property": "band gap under pressure", "method": {"name": "r²SCAN, from cells of slightly less and more volume with the shape and atoms relaxed, at 0 K", "program": "dft", "known_error": "In our tests of r²SCAN on nine mostly stiff crystals without moments, the gap's dE/d ln V was on average 1.0 eV from the measured one and its dE/dP 7 meV per GPa, though a soft crystal's error per GPa can be many times that."}, "notes": ["The remaining notes are on the crystal's structure and ground state.", "r²SCAN binds monovalent Cu in oxides too weakly against divalent Cu and the metal, by about 0.1 eV for each Cu atom in our test against measurement. So it makes Cu₂O unstable against CuO and Cu, though the real one is stable.", "r²SCAN puts Cu's and Ag's filled d levels too high, so such a compound's gap is typically 0.6 to 1.1 eV too narrow, and can close."], "structure": {"cell": {"a": 3.966, "c": 8.777}, "sites": [["La", "1a", 0, 0, 0], ["Y", "1b", 0.5, 0.5, 0.2681], ["Cu", "2c", 0.5, 0, 0.6329], ["O", "2c", 0.5, 0, 0.1476], ["Se", "1a", 0, 0, 0.461], ["Se", "1b", 0.5, 0.5, 0.8084]], "relaxed_in": "r²SCAN", "starting_structure": "a calculated one from the Open Quantum Materials Database"}, "values": {"gap_slope_with_pressure_meV_per_GPa": 51.7, "gap_slope_with_log_volume_eV": -4.35, "least_direct_gap_slope_with_log_volume_eV": -4.35, "hydrostatic_bulk_modulus_GPa": 84.0}, "ground_state": {"method": "r²SCAN", "program": "dft", "energy_above_hull_meV_per_atom": 19, "band_gap_eV": 1.72, "magnetic_order": "none"}, "notes_on_the_results": {"notes": ["With 2% less and more volume (steps of 0.02 in ln V), and the shape and atoms relaxed, the pressure changes by +1.76 and −1.61 GPa, which is a bulk modulus of 84.0 GPa. Each 1% of volume changes a by 0.24% and c by 0.52%.", "The r²SCAN gap changes by +86 meV when squeezed and by −88 meV when stretched, so dE/d ln V is −4.35 eV and dE/dP is 51.7 meV per GPa.", "The gap stays direct, so the least direct gap has nearly the same slope."]}, "run_times": {"this_property": ["r²SCAN relaxation in a fixed cell, 5 runs (8 atoms, 294 k-points): from 23 s (2 steps) to 45 s (4 steps) on 4 vCPUs (AMD EPYC), summing to 2.8 min.", "r²SCAN single point with band energies, 3 runs (8 atoms, 64 k-points, bands at 24 k-points): 9 to 10 s each on 4 vCPUs (AMD EPYC), summing to 29 s.", "Together these used 13 vCPU-minutes."]}}